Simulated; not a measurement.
{"formula": "CeY2UO8", "space_group": "Pmmm", "property": "band gap", "method": {"name": "HSE06, without phonons or spin–orbit coupling, but for the values that name the coupling", "program": "dft", "known_error": "In our three tests on gaps that end in an empty f level, HSE06 without spin–orbit coupling lay 0 to 1.1 eV above the measured optical gap."}, "notes": ["The change that spin–orbit coupling makes to the gap is from HSE06 made self-consistent with it.", "Coordinates of k are in the reciprocal axes of the conventional cell."], "structure": {"cell": {"a": 3.79, "b": 5.347, "c": 7.529}, "sites": [["Ce", "1a", 0, 0, 0], ["Y", "2t", 0.5, 0.5, 0.25], ["U", "1c", 0, 0, 0.5], ["O", "2o", 0.5, 0.2488, 0], ["O", "2p", 0.5, 0.2317, 0.5], ["O", "4u", 0, 0.2399, 0.2692]], "relaxed_in": "r²SCAN", "starting_structure": "a calculated one from the Alexandria database"}, "values": {"band_gap_eV": 2.85, "gap_type": "direct", "valence_top_at": "zone-boundary point k = (0.5, 0, 0)", "conduction_bottom_at": "zone-boundary point k = (0.5, 0, 0)", "least_direct_gap_eV": 2.85, "band_gap_with_spin_orbit_eV": 2.72, "gap_type_with_spin_orbit": "indirect", "least_direct_gap_with_spin_orbit_eV": 2.75}, "ground_state": {"method": "r²SCAN", "program": "dft", "energy_above_hull_meV_per_atom": 8, "band_gap_eV": 1.69, "band_gap_with_spin_orbit_eV": 1.59, "magnetic_order": "none"}, "run_times": {"this_property": ["HSE06 single point with band energies, 2 runs (12 atoms): 18 s (45 k-points, bands at 2 k-points) and 2.4 min (72 k-points, bands at 6 k-points) on 16 vCPUs.", "HSE06+SOC single point with band energies (12 atoms, 45 k-points, bands at 2 k-points): 3.4 min on 16 vCPUs (Intel Xeon).", "Together these used 98 vCPU-minutes."]}}